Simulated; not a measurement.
{"formula": "BiSbSe3", "space_group": "Pnma", "property": "point defect", "of": {"defect": "Tb on Bi's site"}, "method": {"name": "r²SCAN+rVV10 supercell at one k-point, searched from several starting structures in PBEsol, corrected for its size, and set against HSE06's band edges, with the 4f electrons of Tb held in the core, as many as Tb³⁺ has", "program": "VASP 6.6.1, with our DFT code for the band edges and the permittivity, and pydefect 0.10.1 for the correction", "known_error": "This sort of defect wasn't checked systematically, but donors' levels deeper than 0.1 eV were 0.4 eV from measured ones on average, and anion vacancies' 0.6 eV; any level at which the 4f shell of Tb gains or loses an electron is missing, and so is any charge that needs one; formation energies were 0.5 eV off for Schottky and Frenkel pairs, nearly all in halides, and a like calculation of neutral oxygen vacancies was 0.8 eV off."}, "notes": ["Charges from +2 to −2 were calculated, in a supercell of 60 atoms whose images lie 11.6 Å apart. There, at one mean-value k-point, away from Γ, VASP relaxed 17 defect structures with PBEsol, and then, with r²SCAN+rVV10, the best at each charge that the defect held. A relaxation stops, often at its first step in the second functional, once it is predicted to gain under 4 meV more in the first or 8 meV in the second, and that gain is counted. One that runs out of steps may have up to 50 meV left. The size correction (after Kumagai and Oba) uses a static permittivity of 16 to 128 by axis.", "The 4f electrons of Tb are held in the core, so any band edge, level or trapping that they would bring is left out.", "The remaining notes are on the crystal's structure and ground state.", "The ground state's band edges weren't searched for again with spin–orbit coupling, so its gap with that may be too wide. The ground state's two gaps alone don't show whether spin–orbit coupling has inverted the bands.", "Without spin–orbit coupling, the gap in r²SCAN+rVV10 of a compound of Pb, Bi or Po can be far wider than the real one, as it is in PbTe and Bi₂Te₃.", "With spin–orbit coupling a gap in r²SCAN+rVV10 is usually too narrow, unless the bands are inverted, so it needn't be nearer the real one than the gap without."], "structure": {"cell": {"a": 11.902, "b": 4.065, "c": 11.578}, "sites": [["Bi", "4c", 0.0098, 0.25, 0.1671], ["Sb", "4c", 0.3517, 0.25, 0.9546], ["Se", "4c", 0.0543, 0.25, 0.6293], ["Se", "4c", 0.2105, 0.25, 0.3049], ["Se", "4c", 0.3728, 0.25, 0.5556]], "relaxed_in": "r²SCAN+rVV10", "starting_structure": "a calculated one from the Materials Project"}, "values": {"host_band_gap_eV": 1.34, "stable_charges": [2, 0], "transition_levels": [{"charges": "+2/0", "above_valence_band_eV": 0.39, "below_conduction_band_eV": 0.94}], "formation_energy_with_fermi_level_at_valence_band_top_eV": {"+2": -0.55, "+1": 0.26, "0": 0.24, "-1": 1.88, "-2": 3.05}, "formation_energy_with_fermi_level_in_mid_gap_eV": 0.24, "growth_for_these_energies": {"favours_the_defect": "most", "chemical_potentials_from_elements_at_0_K_eV": {"Tb": -5.07, "Bi": -0.64}, "in_equilibrium_with": ["the phases into which the crystal would decompose, in its place", "solid Bi₂Se₃ from the Materials Project", "solid Tb₂Se₃ from the Materials Project"]}, "capture_of_a_carrier": {"charge_before": 1, "captures": "hole", "zero_phonon_line_eV": 0.81, "relaxation_energy_eV": 0.61, "mean_phonon_energy_meV": 3, "huang_rhys_factor": 222.2, "classical_barrier_to_nonradiative_capture_eV": 0.02, "emission_peak_if_radiative_eV": null, "emission_width_at_300_K_eV": null}}, "ground_state": {"method": "r²SCAN+rVV10", "program": "our DFT code", "energy_above_hull_meV_per_atom": 5, "magnetic_order": "none"}, "notes_on_the_results": {"notes": ["Aligned by the mean electrostatic potential, HSE06's valence-band top lies 0.18 eV below r²SCAN+rVV10's, and its conduction-band bottom 0.10 eV above r²SCAN+rVV10's, whose gap is 1.06 eV with the supercell's settings. These values leave out spin–orbit coupling, which narrows the ground state's gap by 0.29 eV. Unless it is said below, a deep level stays put while those edges move, so its depth changes by that edge's shift.", "The level (+2/0) takes more than one electron at once (negative U), and there the charge +1 lies 0.42 eV higher. No negative state was found to be stable in the gap (though the crossing (0/−2) lies only 0.07 eV inside the conduction band).", "At a charge of 0, it has 7 Se at 2.86 to 3.26 Å, where Bi had 6 Se at 2.78 to 3.20 Å. At a charge of +2, it has 7 Se at 2.84 to 3.05 Å, where Bi had 6 Se at 2.78 to 3.20 Å, and lies 0.4 Å off the site, and 2 Se atoms have moved 0.6 to 0.7 Å off their sites, and two Se have formed a bond of 2.39 Å.", "At a charge of −2 it or the atoms near it can rearrange, but the best such structure that was found misses being stable by 0.15 eV where it comes nearest: it has 7 Se at 2.89 to 3.30 Å, where Bi had 6 Se at 2.78 to 3.20 Å, and lies 0.3 Å off the site, and 2 Bi atoms have moved 0.6 to 0.7 Å off their sites.", "These energies put the crystal 5 meV per atom above its competing phases of other formulas, which is within the functional's error, so it is taken as level with them, which narrows the chemical potentials' range or fixes them.", "At a charge of +1 the defect can capture a hole from the valence-band top, which frees 0.81 eV. The atoms then move, by 12.1 amu^½ Å in mass-weighted distance, and give 0.61 eV to phonons, so the emission peaks at 0.20 eV. Of that relaxation, 0.05 eV is the correction for the cell's size, mostly for the ions' polarisation beyond it. The motion and its forces are only those within the cell. By the forces that set off that motion, the phonons' mean energy is 3 meV, and so the Huang–Rhys factor is 222. That makes the band 0.10 eV wide at half its height in the cold, and 0.42 eV at 300 K. The two states' parabolas cross 0.02 eV up, which is the classical barrier to capture without light. Any error in HSE06's gap passes into these energies. This capture is at the level (+2/+1), 0.81 eV above the valence-band top and 0.53 eV below the conduction-band bottom. That isn't among the levels above, since the state at a charge of +1 misses being stable by 0.42 eV where it comes nearest. In that state, with one unpaired electron and 40% of the atoms' spin on five Se, it has 7 Se at 2.86 to 3.18 Å, where Bi had 6 Se at 2.78 to 3.20 Å, and lies 0.3 Å off the site. Stiff modes rule the phonons' mean energy, so the Huang–Rhys factor is a lower bound. This isn't the light of a transition within Tb's own d or f shells, which wasn't calculated. By these energies so much of what the capture frees goes to phonons that it would hardly give light, so its peak and width are only for information. In our tests in GaN, this method's emission peaks were 0.15 to 0.9 eV too low.", "With the Fermi level less than 0.27 eV above the valence-band top its energy is below zero, so it would form until it had pushed the Fermi level back.", "At a charge of −1, where it isn't stable, the last carriers may be the band's own, which only so small a cell holds near the defect. An electron that might trap itself beside it wasn't sought. This Tb has no valence electron left to give once the defect's charge is 0, so at +2 the further holes are on the host's atoms. Only the nearest neighbours are listed, so longer bonds may be left out."]}, "run_times": {"this_property": ["Our DFT code, r²SCAN single point (20 atoms, 20 k-points): 20 s on 4 vCPUs (Intel Xeon 6975P-C).", "Our DFT code, r²SCAN single point (20 atoms, 84 k-points): 15 s on 16 vCPUs (AMD EPYC).", "Our DFT code, r²SCAN single point with band energies, 3 runs (20 atoms, 20 k-points): from 13 s (bands at 22 k-points) to 21 s (bands at 54 k-points) on 16 vCPUs (AMD EPYC), summing to 50 s.", "Our DFT code, r²SCAN single point with band energies, 3 runs (20 atoms): from 18 s (20 k-points, bands at 10 k-points) to 28 s (32 k-points, bands at 4 k-points) on 4 vCPUs, summing to 72 s.", "Our DFT code, HSE06 single point with band energies (20 atoms, 32 k-points, bands at 3 k-points): 4.4 min on 32 vCPUs (AMD EPYC).", "Our DFT code, r²SCAN DFPT Γ-point phonons, permittivity and Born charges with their ground state (20 atoms, 40 k-points, further k-points of its own for the field's response): 49 min on 4 vCPUs (AMD EPYC 7R43).", "pydefect, finite-size charge corrections, 20 runs: 2 to 4 s each on 4 vCPUs, summing to 58 s.", "Its runs, timed or not, include those on the perfect crystal, and any on an element, but not those behind its hull of competing phases."]}}